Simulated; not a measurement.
{"formula": "Pr2MgGe2", "space_group": "P4/mbm", "property": "plasma frequency and Fermi velocity", "method": {"name": "r²SCAN", "program": "Our DFT code and BoltzTraP2 26.3.1", "known_error": "In our tests on 28 metals, its plasma frequencies missed the measured ones by 13% in the median and were mostly too high, most of all in the magnets Fe and FeSn, at 1.7 and 2.6 times the measured."}, "notes": ["BoltzTraP2 interpolated the bands from 560 irreducible k-points. The sums over the Fermi surface are at 300 K, without spin–orbit coupling. The plasma frequency is Drude's, unscreened. All electrons are taken to have one mean free path λ, which isn't calculated. Correlations that make electrons heavier are left out.", "The remaining notes are on the crystal's structure and ground state.", "Pr is calculated as trivalent, with its 4f electrons held in the core, so their moment and levels are left out. Its PAW file is pslibrary's, regenerated with an added f projector that was set by agreement with VASP."], "values": {"plasma_frequency_eV": 2.47, "rms_fermi_velocity_1e5_m_per_s": 4.11, "resistivity_times_mean_free_path_1e-16_ohm_m2": 34.7, "lowest_plasma_frequency_eV": 2.24, "highest_plasma_frequency_eV": 2.88, "resistivity_times_mean_free_path_along_best_axis_1e-16_ohm_m2": 26.6, "resistivity_times_mean_free_path_along_worst_axis_1e-16_ohm_m2": 41.0}, "structure": {"cell": {"a": 7.517, "c": 4.433}, "sites": [["Pr", "4g", 0.1793, 0.6793, 0], ["Mg", "2b", 0, 0, 0.5], ["Ge", "4h", 0.3809, 0.8809, 0.5]], "relaxed_in": "r²SCAN", "starting_structure": "a measured one from the Crystallography Open Database"}, "ground_state": {"method": "r²SCAN", "program": "our DFT code", "energy_above_hull_meV_per_atom": 0, "magnetic_order_without_4f_moments": "none"}, "notes_on_the_results": {"notes": ["The plasma frequency is 2.24 eV in the ab plane and 2.88 along c, with a root mean square of 2.47. On their own k-mesh, these sums have 0.35 states per eV and atom at the Fermi level.", "The resistivity times λ is 41.0 × 10⁻¹⁶ Ω m² in the ab plane and 26.6 along c, with a harmonic mean of 34.7."]}, "run_times": {"this_property": ["Our DFT code, r²SCAN single point with band energies (10 atoms, 180 k-points, bands at 42 k-points): 17 s on 4 vCPUs (AMD EPYC).", "Our DFT code, r²SCAN single point with band energies, 6 runs (10 atoms, 180 k-points): from 8 s (bands at 100 k-points) to 26 s (bands at 560 k-points) on 16 vCPUs (AMD EPYC), summing to 97 s.", "BoltzTraP2, band interpolation and Boltzmann transport, 4 runs (10 atoms): from 2 s (5 bands, 42 irreducible k-points) to 4 s (6 bands, 560 irreducible k-points) on 4 vCPUs (AMD EPYC), summing to 12 s.", "Together these used 28 vCPU-minutes."]}}